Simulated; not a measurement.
{"formula": "Sr5Co2N4", "space_group": "P4/ncc", "property": "refractive index and optical absorption", "method": {"name": "r²SCAN by independent particles, moved to HSE06's gap, without excitons, local fields, phonons or spin–orbit coupling", "program": "dft", "known_error": "We have no test on magnets, and in our tests on 54 other crystals with direct gaps over 1.2 eV, it missed the refractive index measured below the gap by 3% on average."}, "notes": ["HSE06 can open a false gap in a magnetic chalcogenide, pnictide or intermetallic compound of V, Cr, Fe, Co or Ni that is really a metal, or make a real gap far too wide: in one of our tests three times the measured one.", "The onsets share the error of HSE06's gap. In our tests on 44 magnetic insulators of 3d metals, HSE06 missed the measured gap, mostly an edge of absorption, by 0.7 eV on average, and was usually too wide.", "Coordinates of k are in the reciprocal axes of the conventional cell.", "The remaining notes are on the crystal's structure and ground state.", "r²SCAN can choose the wrong magnetic order, or give one to a crystal that really has none."], "caution": "Some of these results are doubtful; see the notes after them.", "values": {"refractive_index_at_long_wavelengths": 2.55, "electronic_permittivity": 6.48, "refractive_index_at_589_nm": 2.47, "refractive_index_at_589_nm_by_polarisation": {"across c": 2.36, "along c": 2.73}, "birefringence_at_long_wavelengths": 0.045, "birefringence_at_589_nm": 0.363, "abbe_number": null, "onset_of_direct_absorption_at_1_per_μm_eV": 1.46, "onset_above_band_gap_eV": 0.07, "onset_of_direct_absorption_at_10_per_μm_eV": 1.79, "direct_absorption_at_589_nm_per_μm": 17, "efficiency_of_an_ideal_solar_cell_0.5_μm_thick_by_direct_absorption_percent": 30.0}, "structure": {"origin_choice": 2, "cell": {"a": 8.659, "c": 12.354}, "sites": [["Sr", "4c", 0.25, 0.25, 0.1542], ["Sr", "16g", 0.0765, 0.6324, 0.0987], ["Co", "8f", 0.0908, 0.9092, 0.25], ["N", "16g", 0.0479, 0.6415, 0.8873]], "relaxed_in": "r²SCAN", "starting_structure": "a measured one from the Crystallography Open Database"}, "ground_state": {"method": "r²SCAN", "program": "dft", "energy_above_hull_meV_per_atom": 0, "magnetic_order": "antiferromagnetic"}, "notes_on_the_results": {"notes": ["Every transition is moved up by 0.91 eV, which makes the least direct gap 1.45 eV, as in HSE06. The band gap in HSE06 is 1.39 eV, and without phonons nothing is absorbed between the two.", "The transition across r²SCAN's least direct gap, at a point near k = (0, 0, 0.33), is weak: its Kane energy 2|p|²/m is 0.04 eV, as a mean over polarisations (0.06 across c and 0.00 along c). That is summed over the 2 transitions within about 0.03 eV of the lowest. The first transition at that point whose mean Kane energy is 1 eV or more lies 1.87 eV higher.", "Some polarisation reaches 1 per μm at 1.45 eV, and at 1.63 eV all of them do, a spread of 0.18 eV. By axis, it is first reached at 1.45 eV across c and 1.63 eV along c.", "Up to 8 eV, the mean ε₂, smoothed, has peaks of 4.2 at 2.0 eV, 5.4 at 3.4 eV and 7.8 at 4.3 eV.", "Light of 589 nm lies above the direct gap, so the index there is the real part of a complex one, which we haven't tested and which can change fast with the wavelength. The mean index doesn't rise from 656 nm to 486, where it is 2.94 and 2.63, so it has no Abbe number.", "Sunlight (AM1.5G) offers 33.4 mA/cm² above the band gap of 1.39 eV, of which a film 500 nm thick on a mirror, with no reflection at its front, absorbs 29.9 by direct transitions. With only the radiative loss of a perfect absorber with that gap, a film's efficiency would be 30.0%. That is as uncertain as the absorption near the edge.", "The shift exceeds the gap that it corrects, so the strength of the absorption near the edge is uncertain. Where that absorption is strong, the index is uncertain too, even at long wavelengths. In a magnet one shift for all transitions is crude, and those within an ion's own shell, which colour many such crystals, are missing.", "The remaining notes are on the crystal's structure and ground state.", "Without a U, the gap in r²SCAN of a compound with moments on an open d shell can be several times too narrow."]}, "run_times": {"this_property": ["HSE06 single point with band energies (44 atoms, 8 k-points, bands at 4 k-points, spin-polarised): 3.2 min on 32 vCPUs (AMD EPYC).", "r²SCAN single point with independent-particle optics, 2 runs (44 atoms, 75 k-points, spin-polarised): 4.5 min (1 k-point for the optics, 202 empty bands) and 69 min (315 empty bands) on 16 vCPUs (AMD EPYC).", "Together these used 21 vCPU-hours."]}}